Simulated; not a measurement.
{"formula": "Ni6OF11", "space_group": "Amm2", "property": "magnetic ground state among collinear orders", "method": {"name": "r²SCAN+U (U = 2.4 eV on Ni)", "program": "dft", "known_error": "On oxides and halides with a U in our tests, it told rightly whether a magnet has a net moment or is an antiferromagnet in 158 of 184, missed measured ordered moments by 0.3 μB on average, and gave an order to 10 of 11 that really have none. Its competing phases and elements may have used any of our builds. Put on one zero, their energies agreed within 0.13 meV per atom in nine of ten, but about one magnetic run in fifty ended in another state."}, "notes": ["The moments are spins alone, and a site's is that within a sphere whose radius is about 0.4 of its atom's shortest bond.", "A label such as Ni1 counts that element's sites, in the structure's order.", "In our tests on five chlorides and bromides, the gap in r²SCAN with a U was up to 1.5 eV too narrow. We have tested no fluoride, whose gap may be several eV too narrow."], "caution": "Some of these results are doubtful; see the notes after them.", "values": {"magnetic_order": "antiferromagnetic", "kind_of_order_is_decided_in_this_method": true, "net_moment_μB_per_formula_unit": 0.0, "site_moments_μB": {"Ni1": [1.74, -1.74], "Ni2": [1.79, -1.79], "Ni3": [1.74, -1.74], "Ni4": [1.81, -1.81], "Ni5": [1.75, -1.75], "Ni6": [1.75, -1.75], "O": [0.8, -0.8], "F1": [0.03, -0.03], "F4": [0.08, -0.08], "F5": [0.03, -0.03], "F8": [0.04, -0.04]}, "list_of_orders": [{"order": "the ground state's order (spins opposed in none of the Ni1–Ni1 pairs at 3.07 Å, all of the Ni3–Ni5 pairs at 3.63 Å, all of the Ni1–Ni6 pairs at 3.63 Å, all of the Ni2–Ni5 pairs at 3.65 Å and all of the Ni1–Ni5 pairs at 3.65 Å)", "energy_meV_per_magnetic_atom": -19.6}, {"order": "spins opposed in none of the Ni1–Ni1 pairs at 3.07 Å, all of the Ni3–Ni5 pairs at 3.63 Å, none of the Ni1–Ni6 pairs at 3.63 Å, none of the Ni2–Ni5 pairs at 3.65 Å and all of the Ni1–Ni5 pairs at 3.65 Å", "energy_meV_per_magnetic_atom": -16.7}, {"order": "spins opposed in none of the Ni1–Ni1 pairs at 3.07 Å, none of the Ni3–Ni5 pairs at 3.63 Å, all of the Ni1–Ni6 pairs at 3.63 Å, all of the Ni2–Ni5 pairs at 3.65 Å and all of the Ni1–Ni5 pairs at 3.65 Å", "energy_meV_per_magnetic_atom": -16.0}, {"order": "parallel spins", "energy_meV_per_magnetic_atom": 0}, {"order": "spins opposed in all of the Ni1–Ni1 pairs at 3.07 Å, half of the Ni3–Ni5 pairs at 3.63 Å, half of the Ni1–Ni6 pairs at 3.63 Å, half of the Ni2–Ni5 pairs at 3.65 Å and half of the Ni1–Ni5 pairs at 3.65 Å", "energy_meV_per_magnetic_atom": 3.4}]}, "structure": {"cell": {"a": 3.062, "b": 6.621, "c": 19.662}, "sites": [["Ni", "2a", 0, 0, 0], ["Ni", "2a", 0, 0, 0.3286], ["Ni", "2a", 0, 0, 0.6643], ["Ni", "2b", 0.5, 0, 0.1702], ["Ni", "2b", 0.5, 0, 0.4969], ["Ni", "2b", 0.5, 0, 0.8325], ["O", "2a", 0, 0, 0.2316], ["F", "2a", 0, 0, 0.1012], ["F", "2a", 0, 0, 0.4306], ["F", "2a", 0, 0, 0.5632], ["F", "2a", 0, 0, 0.7661], ["F", "2a", 0, 0, 0.8983], ["F", "4e", 0.5, 0.1963, 0.665], ["F", "4e", 0.5, 0.1976, 0.9987], ["F", "4e", 0.5, 0.1982, 0.3325]], "relaxed_in": "r²SCAN+U (U = 2.4 eV on Ni)", "starting_structure": "a calculated one from the Materials Project"}, "ground_state": {"method": "r²SCAN+U", "program": "dft", "energy_above_hull_meV_per_atom": 34}, "notes_on_the_results": {"notes": ["By their coarse meshes of k-points, the list's energies can be several meV off.", "Spins are parallel out to 3.47 Å, and opposed in all of the Ni3–Ni5 pairs at 3.63 Å and in all of the Ni1–Ni6 pairs at 3.63 Å.", "This is the lowest state found from 50 collinear starts. The list's distances and energies, per Ni, are from rougher runs with fewer k-points, on the structure relaxed from parallel spins. With the two compared states relaxed and with the full k-points, this state lies 19.9 meV per Ni below parallel spins. The list leaves out further states, from −15.9 up."]}}